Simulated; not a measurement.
{"formula": "TiN", "space_group": "Fm-3m", "property": "sound speeds, the Debye temperature, and rough estimates of the thermal conductivity", "method": {"name": "Christoffel's equation for sound, starting from the crystal as relaxed in rev-vdW-DF2", "program": "VASP 6.6.1", "run_in": "rev-vdW-DF2", "by_quantity": ["Debye temperature, longitudinal speed of sound, transverse speed of sound: rev-vdW-DF2, from the elastic constants"], "in_general": "The elastic constants, from strained cells in the ground state's own method, give the speeds and the Debye temperature. Cahill's model gives the conductivity of a glass, and Slack's formula a rough one for the crystal, with no scattering calculated and the anharmonicity guessed from Poisson's ratio. In our test on 51 measured crystals, with r²SCAN's elastic constants, Slack's was typically off by a factor of 2.6, either way. The ground state's own program gives the stresses. Our own scripts fit the elastic constants to them, and apply the published formulas."}, "structure": {"cell": {"a": 4.227}, "sites": [["Ti", "4a", 0, 0, 0], ["N", "4b", 0.5, 0.5, 0.5]], "relaxed_in": "rev-vdW-DF2", "starting_structure": "a measured one from the Crystallography Open Database"}, "values": {"longitudinal_sound_speed_of_a_polycrystal_in_km/s": 10.07, "shear_sound_speed_of_a_polycrystal_in_km/s": 6.0, "Debye_mean_of_the_sound_speeds_in_km/s": 6.62, "highest_sound_speed_in_any_direction_in_km/s": 10.69, "lowest_sound_speed_in_any_direction_in_km/s": 5.54, "acoustic_impedance_of_a_polycrystal_in_MRayl": 54.8, "Debye_temperature_from_the_elastic_constants_in_K": 932, "least_lattice_thermal_conductivity_at_300_K_by_Cahill's_model_in_W/(m_K)": 1.71, "lattice_thermal_conductivity_at_300_K_by_Slack's_formula_in_W/(m_K)": null}, "notes_on_the_results": {"notes": ["Sound, from the elastic constants by VASP's rev-vdW-DF2: in a polycrystal 10.07 km/s lengthwise and 6.00 in shear, from a bulk modulus of 290 GPa, a shear modulus of 196 GPa and a density of 5.44 g/cm³. Its acoustic impedance is 54.8 MRayl.", "The three waves' speeds in km/s are 10.69, 5.54 and 5.54 along a. Over all directions they range from 5.54 to 10.69.", "Debye temperature: 932 K, from a mean speed of 6.62 km/s, which is over the single crystal's directions and weights the slowest waves most.", "Cahill's model gives 1.71 W/(m K) at 300 K for the conductivity that its lattice would have as a glass, which is roughly the least that it could have.", "In rev-vdW-DF2 it is a metal, whose electrons carry and scatter heat, so Slack's estimate is left out."]}, "run_times": {"this_calculation": ["The learned potential PET-OMat, finite-difference Hessian to precondition DFT's relaxation, 2 runs (2 atoms): 1 s each on 4 vCPUs (AMD EPYC).", "VASP, rev-vdW-DF2 relaxation in a fixed cell for the elastic constants, 2 runs (2 atoms, 27×27×27 k-mesh, 1 step): 82 to 84 s each on 16 vCPUs (AMD EPYC).", "Together these used 44 vCPU-minutes."]}}